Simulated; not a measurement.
{"formula": "ScFe2BP", "space_group": "I4mm", "property": "relaxed structure and formation energy", "method": {"name": "r²SCAN", "program": "dft", "known_error": "On magnetic metals in our tests, it missed measured formation enthalpies by 0.08 eV per atom and volumes by 2% on average. Its competing phases and elements may have used any of our builds. Put on one zero, their energies agreed within 0.13 meV per atom in nine of ten, but about one magnetic run in fifty ended in another state."}, "notes": ["A learned potential took the relaxation's first steps, and DFT finished it. No distortion of lower symmetry was looked for, except any that an order of spins or orbitals brings, so the crystal may be unstable against one.", "The hull is built from a list of measured and predicted phases of these elements, in the same method. Most of those were relaxed by a learned potential and then loosely by DFT, which in a few left the potential's cell as it was.", "In our tests the cohesive energies of 22 transition metals missed by 0.4 eV per atom on average, and a compound carries its elements' errors in proportion.", "The states at the Fermi level are averaged over about 0.1 eV.", "Our list of phases has no other structure of this formula, so none was compared.", "r²SCAN puts the magnetic metals Cr, Fe and Co too low in energy beside many of their compounds, so one that has been made can seem unstable, most of all where that element is among its competing phases. In our tests, the formation energies of CoSb, Co₂P, Zr₂Co, HfCo₂, FeGe, FeSi and Cr₃Si lay about 0.1 to 0.2 eV per atom above measured ones, but those of Pt's alloys with Cr or Fe (CrPt₃, FePt, FePt₃ and Fe₃Pt) lay about as far below.", "r²SCAN can give a metal moments that are too large, or that the real one lacks, and can choose the wrong order."], "values": {"formation_energy_eV_per_atom": -0.68, "energy_above_hull_meV_per_atom": 143, "cohesive_energy_eV_per_atom": 5.27, "band_gap_eV": 0.0, "states_at_fermi_level_per_eV_per_atom": 0.41, "unenhanced_sommerfeld_coefficient_mJ_per_K2_per_mol_of_atoms": 0.96, "density_g_per_cm3": 5.48, "volume_Å3_per_atom": 12.02, "magnetic_order": "ferromagnetic", "kind_of_order_is_decided_in_this_method": true, "net_moment_μB_per_formula_unit": 4.75, "dimensions_of_bonding": 3, "is_polar": true, "nearest_neighbours_Å": {"B–P": 1.97, "Fe–B": 2.2, "Sc–B": 2.69}, "neighbours": {"Sc": "4 B at 2.69 Å, 4 P at 2.69 Å, 8 Fe (4 at 2.89 and 4 at 3.07 Å) and 4 Sc at 3.54 Å", "Fe": "2 B at 2.20 Å, 2 P at 2.34 Å, 4 Fe at 2.50 Å and 4 Sc (2 at 2.89 and 2 at 3.07 Å) [FeB₂P₂ tetrahedron, angles 99 to 113°]", "B": "1 P at 1.97 Å, 4 Fe at 2.20 Å and 4 Sc at 2.69 Å", "P": "1 B at 1.97 Å, 4 Fe at 2.34 Å and 4 Sc at 2.69 Å"}, "lowest_mixture_of_other_formulas": [{"formula": "Fe2B", "space_group": "I4/mcm", "share_of_atoms": 0.6, "formation_energy_eV_per_atom": -0.243, "structure_is_from": "the Materials Project"}, {"formula": "ScP", "space_group": "Fm-3m", "share_of_atoms": 0.4, "formation_energy_eV_per_atom": -1.693, "structure_is_from": "the Materials Project"}], "energy_above_that_mixture_meV_per_atom": 143}, "structure": {"cell": {"a": 3.539, "c": 9.597}, "sites": [["Sc", "2a", 0, 0, 0], ["Fe", "4b", 0, 0.5, 0.2385], ["B", "2a", 0, 0, 0.6025], ["P", "2a", 0, 0, 0.3973]], "relaxed_in": "r²SCAN", "before_relaxation": {"source": "a calculated one from the Open Quantum Materials Database", "space_group": "I4mm", "cell": {"a": 3.632, "c": 8.766}, "sites": [["Sc", "2a", 0, 0, 0], ["Fe", "4b", 0, 0.5, 0.2378], ["B", "2a", 0, 0, 0.6207], ["P", "2a", 0, 0, 0.3763]]}}, "notes_on_the_results": {"notes": ["Through its 4 P, Sc shares edges with 4 Sc, and corners with 4 Sc (Sc–P–Sc 137°). That count leaves out Fe and B.", "The formation energy is relative to hcp Sc (ferromagnetic in r²SCAN, unlike the real metal; the moments lower that metal by about 40 meV per Sc atom), ferromagnetic bcc Fe, α-rhombohedral B and black P (measured enthalpies usually start from red P or else from white P, which lies higher)."]}, "run_times": {"relaxation_and_ground_state": ["The learned potential PET-OMat, first guess at the structure, which DFT may not use (5 atoms): 9 s on 4 vCPUs (AMD EPYC).", "r²SCAN single point, 13 runs: from 7 s (5 atoms, 512 k-points, light settings) to 34 s (20 atoms, 128 k-points, spin-polarised, light settings) on 4 vCPUs (AMD EPYC), summing to 3.7 min.", "r²SCAN single point, 3 runs (spin-polarised): from 17 s (20 atoms, 128 k-points, light settings) to 23 s (10 atoms, 720 k-points) on 16 vCPUs (AMD EPYC), summing to 59 s.", "r²SCAN relaxation, 3 runs (5 atoms): from 12 s (600 k-points, 4 steps) to 25 s (600 k-points, spin-polarised, 10 steps) on 4 vCPUs (AMD EPYC), summing to 52 s.", "r²SCAN relaxation, 3 runs (spin-polarised): from 14 s (5 atoms, 800 k-points, 4 steps) to 31 s (10 atoms, 320 k-points, 9 steps) on 16 vCPUs (AMD EPYC), summing to 65 s.", "r²SCAN single point, 2 runs (spin-polarised, light settings): 43 s (5 atoms, 576 k-points) and 79 s (10 atoms, 288 k-points) on 4 vCPUs (AMD EPYC).", "r²SCAN single point with band energies (5 atoms, 1,600 k-points, bands at 348 k-points, spin-polarised): 16 s on 16 vCPUs (AMD EPYC).", "Together these used 64 vCPU-minutes."]}}